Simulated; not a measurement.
{"material": "amorphous SiO₂/largely crystalline HfO₂ with an oxide layer of 50% Ba and 50% In", "family": "dipole layers between amorphous silica and largely crystalline hafnia", "design": {"dopant": "In", "codopant": "Ba", "share": 50}, "added_cations_1e14_per_cm2": {"Ba": 3.63, "In": 3.63}, "method": "Learned potentials made this structure. NEP89 quenched the two films, and PET-MAD relaxed them, and then, with every mass set to 25 u, melted the middle of the stack at 5000 K, held it at 3200 K for 4.5 ps, cooled it to 1400 K in 9 ps and then to 100 K, and relaxed it. r²SCAN at 500 eV (PAW, Γ point, dipole correction) then relaxed it for up to 12 steps, towards 0.12 eV/Å. Atoms tagged 0 stayed where the potentials put them, and those tagged 2 moved as one body. The undoped stacks' and crystalline oxides' values were calculated beforehand in the DFT code, with the same PAW files. A threshold shift is the vacuum step of a blank, which is the same stack with a layer of HfO₂, less this stack's.", "check_against_measurements": "This method missed its check: for six elements, differences between mean shifts were 0.32 V off, where 0.25 was allowed and predicting no change gives 0.44. That supports a large change's direction, and not its size. The other quantities are unchecked. No measured shift was compared for Ba. No measured shift was compared for In.", "limits": "There is no silicon channel, gate metal or fixed charge, and the layer was put at the interface by hand. The potentials have no explicit long-range electrostatics. PET-MAD's energies favour large dipoles more than r²SCAN's do, so it probably exaggerates differences between layers. The slab's free faces can set its gap. The melt's height is fixed by an assumed volume for each oxide, which the added thickness mostly repeats.", "note": "This is one small glass. Its step scatters from glass to glass by 0.6 to 1.2 V, depending on the layer, so only the mean of many is a prediction. A state's shares are as the DFT code divides it among the atoms, and another division would give other shares.", "zero_of_the_shifts": "The blank only adds HfO₂ to HfO₂, which should shift nothing, yet its vacuum step lies 0.26 ± 0.05 V from that of the stack with no layer, for an unknown cause. So the zero of these shifts is unsure by about that much, and those from the blank were mostly more negative than the measured ones.", "threshold_shift_of_all_cells_V": {"mean": -0.942, "standard_error": 0.076, "cells": 127, "mean_from_the_stack_with_no_layer": -0.672}, "r2SCAN": {"vacuum_step_hafnia_less_silica_eV": 0.264, "slab_gap_eV": 3.295, "highest_filled_state_shares": {"Si": 0.0, "O": 0.96, "Hf": 0.04, "Ba": 0.0, "In": 0.0}, "lowest_empty_state_shares": {"Si": 0.09, "O": 0.59, "Hf": 0.01, "Ba": 0.03, "In": 0.29}, "threshold_shift_V": -2.239, "largest_force_left_eV_per_angstrom": 0.109, "dopants": {"Ba": {"effective_coordination_number": 6.46, "oxygen_bond_angstrom": 2.775, "share_of_its_oxygens_on_Si": 0.68, "share_of_its_oxygens_on_Hf": 0.4}, "In": {"effective_coordination_number": 5.0, "oxygen_bond_angstrom": 2.126, "share_of_its_oxygens_on_Si": 0.65, "share_of_its_oxygens_on_Hf": 0.35}}, "Si_O_Si_bridges": 40, "oxygens_on_one_Si": 16, "O_O_bonds": 0}, "structure_from_the_learned_potentials": {"cell_angstrom": [10.5, 10.5, 29.0], "elements": "Si Si O O O Si O Si Si O O Si O O Si O O O O O O Si O O Si Si Si Si O O O Si O O O O Si O Si O O O O O Si O O O Si O O Si O Si O O Si O O O Si O Si O O O O O Si O Si O O O O Hf O Hf O Hf O O Hf O Hf Hf O O Hf O O O Hf O Hf O Hf O O O Hf O Hf O Hf Hf O Hf O O O O O O O O O O O O Hf O O O O Hf Hf O O Hf O O O Hf Hf Hf O Hf O O Hf O O O O Ba O O Ba Ba O In O O In Ba O O In O In O", "tags": "011011000100011110110110101111011001110111111100100100111010000011000100212111112222122221121212211111221112212111212121221212121222212221112211111111111111111111", "positions_angstrom": [[5.265, 9.789, 6.16], [7.349, 5.93, 9.175], [0.052, 7.498, 12.058], [4.364, 3.748, 6.565], [8.446, 5.242, 10.245], [0.109, 2.228, 12.166], [2.082, 4.79, 7.216], [4.171, 7.804, 8.174], [0.012, 1.104, 6.887], [3.284, 9.924, 11.908], [4.382, 6.175, 7.893], [0.307, 8.926, 5.896], [2.952, 1.602, 7.37], [7.359, 1.203, 14.37], [9.193, 8.21, 11.522], [7.208, 3.692, 13.108], [5.855, 5.697, 12.003], [5.263, 8.869, 7.538], [8.059, 2.692, 9.568], [8.867, 9.652, 12.16], [6.665, 4.502, 8.686], [3.763, 8.485, 11.313], [1.809, 2.934, 9.096], [0.81, 10.486, 5.999], [4.438, 1.168, 16.432], [8.231, 9.89, 6.133], [1.47, 7.117, 12.798], [6.337, 7.157, 12.542], [9.855, 8.436, 15.209], [0.956, 0.97, 11.553], [0.596, 0.721, 8.385], [5.829, 4.133, 12.386], [9.192, 1.851, 12.866], [3.448, 6.298, 5.524], [4.139, 8.991, 5.234], [7.86, 7.355, 11.967], [2.589, 0.819, 11.392], [5.799, 3.282, 10.972], [2.056, 1.378, 8.703], [2.355, 4.685, 16.375], [9.182, 8.33, 9.807], [3.789, 0.994, 17.98], [6.418, 7.133, 9.6], [4.599, 3.989, 13.476], [9.268, 3.9, 9.837], [3.299, 2.158, 11.844], [1.498, 8.148, 5.105], [10.365, 4.466, 8.692], [8.093, 2.562, 13.852], [6.758, 9.815, 5.474], [2.825, 8.132, 7.315], [6.437, 3.154, 9.476], [8.307, 6.558, 7.985], [2.994, 7.885, 5.708], [3.949, 8.368, 9.689], [2.857, 0.553, 9.786], [0.874, 9.116, 15.113], [8.932, 0.849, 6.524], [2.697, 7.387, 11.745], [9.318, 9.075, 5.206], [3.603, 5.219, 6.785], [0.397, 2.699, 6.777], [4.455, 2.186, 7.172], [5.073, 0.924, 6.335], [1.628, 5.581, 13.18], [10.201, 3.282, 10.993], [5.297, 2.321, 8.571], [10.45, 8.149, 7.314], [1.056, 3.74, 7.885], [5.278, 8.293, 11.92], [9.045, 8.014, 8.144], [8.076, 9.159, 7.566], [2.131, 5.474, 23.836], [3.89, 8.903, 18.366], [9.126, 5.473, 23.832], [9.158, 10.274, 18.416], [9.001, 0.425, 16.434], [3.861, 7.532, 19.856], [7.277, 0.896, 18.325], [7.341, 2.309, 19.876], [9.12, 2.664, 23.892], [2.125, 0.223, 23.842], [0.378, 1.515, 23.47], [0.381, 0.261, 21.886], [9.189, 4.968, 18.793], [9.133, 9.352, 22.372], [9.131, 0.224, 23.843], [0.377, 2.988, 22.083], [3.878, 6.763, 23.468], [7.605, 3.522, 18.204], [5.663, 9.0, 20.268], [5.628, 7.913, 23.895], [7.425, 7.635, 19.81], [5.624, 0.223, 23.828], [2.04, 10.068, 18.449], [7.386, 0.256, 21.886], [2.129, 4.101, 22.364], [1.9, 9.378, 16.376], [2.096, 9.003, 20.223], [9.109, 3.72, 20.329], [5.65, 5.076, 18.445], [7.328, 8.887, 18.232], [9.124, 4.098, 22.366], [7.364, 5.51, 21.886], [0.363, 7.57, 19.854], [3.857, 2.398, 19.794], [5.574, 2.365, 16.445], [5.621, 4.103, 22.368], [2.131, 2.665, 23.892], [9.132, 6.514, 20.139], [2.128, 7.915, 23.894], [0.272, 8.9, 18.375], [2.216, 1.213, 19.895], [5.521, 1.244, 19.931], [7.383, 8.234, 22.083], [9.053, 9.038, 20.242], [5.624, 5.471, 23.846], [0.481, 0.902, 18.195], [3.866, 0.254, 21.88], [2.106, 6.516, 19.931], [5.629, 9.345, 22.365], [5.621, 2.663, 23.892], [3.868, 6.233, 18.219], [3.88, 8.23, 22.075], [3.347, 1.87, 15.475], [3.873, 1.514, 23.462], [2.117, 5.005, 18.385], [3.876, 2.978, 22.067], [5.673, 6.546, 19.889], [7.378, 6.763, 23.47], [0.381, 8.234, 22.073], [0.383, 5.511, 21.881], [7.371, 2.983, 22.073], [0.457, 2.262, 19.812], [0.381, 6.767, 23.464], [2.13, 9.351, 22.366], [3.883, 5.507, 21.884], [5.639, 10.141, 18.572], [9.156, 1.275, 19.861], [0.559, 0.041, 14.391], [7.374, 1.517, 23.464], [9.134, 7.913, 23.895], [5.728, 3.77, 20.194], [0.294, 6.121, 18.244], [2.127, 3.756, 20.186], [8.11, 6.279, 15.509], [0.309, 3.599, 18.295], [5.219, 10.246, 16.388], [6.668, 9.612, 9.972], [4.113, 7.76, 15.854], [8.688, 3.313, 15.179], [7.598, 1.999, 16.527], [7.56, 6.109, 18.217], [0.933, 2.938, 13.334], [2.643, 3.869, 12.766], [0.778, 2.289, 15.88], [3.953, 3.705, 18.292], [6.303, 7.303, 14.126], [8.97, 10.23, 14.268], [1.745, 8.062, 14.12], [4.201, 3.914, 15.804], [5.644, 5.283, 16.403]]}, "structure_after_r2SCAN": {"cell_angstrom": [10.5, 10.5, 29.0], "elements": "Si Si O O O Si O Si Si O O Si O O Si O O O O O O Si O O Si Si Si Si O O O Si O O O O Si O Si O O O O O Si O O O Si O O Si O Si O O Si O O O Si O Si O O O O O Si O Si O O O O Hf O Hf O Hf O O Hf O Hf Hf O O Hf O O O Hf O Hf O Hf O O O Hf O Hf O Hf Hf O Hf O O O O O O O O O O O O Hf O O O O Hf Hf O O Hf O O O Hf Hf Hf O Hf O O Hf O O O O Ba O O Ba Ba O In O O In Ba O O In O In O", "tags": "011011000100011110110110101111011001110111111100100100111010000011000100212111112222122221121212211111221112212111212121221212121222212221112211111111111111111111", "positions_angstrom": [[5.265, 9.789, 6.16], [7.377, 5.904, 9.177], [0.065, 7.254, 11.835], [4.364, 3.748, 6.565], [8.471, 5.187, 10.233], [0.027, 1.998, 12.027], [2.082, 4.79, 7.216], [4.171, 7.804, 8.174], [0.012, 1.104, 6.887], [3.139, 9.611, 11.834], [4.382, 6.175, 7.893], [0.307, 8.926, 5.896], [2.952, 1.602, 7.37], [7.368, 0.709, 14.153], [9.177, 7.967, 11.437], [7.131, 3.339, 13.177], [5.894, 5.411, 11.955], [5.263, 8.869, 7.538], [8.089, 2.672, 9.474], [8.836, 9.396, 12.08], [6.665, 4.502, 8.686], [3.749, 8.218, 11.282], [1.825, 2.934, 9.094], [0.81, 10.486, 5.999], [4.459, 0.336, 16.175], [8.231, 9.89, 6.133], [1.461, 6.724, 12.497], [6.345, 6.871, 12.516], [9.921, 7.803, 14.975], [0.896, 0.767, 11.384], [0.596, 0.721, 8.385], [5.821, 3.855, 12.375], [9.065, 1.59, 12.559], [3.448, 6.298, 5.524], [4.139, 8.991, 5.234], [7.858, 7.126, 11.942], [2.524, 0.539, 11.336], [5.846, 3.067, 10.932], [2.056, 1.378, 8.703], [2.38, 3.898, 16.083], [9.166, 8.258, 9.776], [3.772, 0.155, 17.702], [6.436, 7.086, 9.63], [4.539, 3.71, 13.383], [9.289, 3.848, 9.81], [3.3, 1.788, 11.918], [1.498, 8.148, 5.105], [10.365, 4.466, 8.692], [8.068, 2.118, 13.73], [6.758, 9.815, 5.474], [2.825, 8.132, 7.315], [6.471, 3.118, 9.432], [8.307, 6.558, 7.985], [2.994, 7.885, 5.708], [4.017, 8.326, 9.683], [2.862, 0.47, 9.725], [0.913, 8.517, 14.868], [8.932, 0.849, 6.524], [2.716, 7.03, 11.491], [9.318, 9.075, 5.206], [3.603, 5.219, 6.785], [0.397, 2.699, 6.777], [4.455, 2.186, 7.172], [5.073, 0.924, 6.335], [1.478, 5.16, 12.71], [10.227, 3.155, 10.913], [5.297, 2.321, 8.571], [10.45, 8.149, 7.314], [1.056, 3.74, 7.885], [5.224, 8.0, 11.965], [9.045, 8.014, 8.144], [8.076, 9.159, 7.566], [2.166, 4.506, 23.553], [3.914, 8.044, 18.093], [9.162, 4.506, 23.55], [9.202, 9.416, 18.185], [9.007, -0.288, 16.201], [3.892, 6.657, 19.581], [7.324, 0.016, 18.08], [7.356, 1.388, 19.645], [9.155, 1.696, 23.609], [2.161, -0.745, 23.559], [0.413, 0.547, 23.187], [0.417, -0.706, 21.604], [9.226, 4.093, 18.552], [9.169, 8.385, 22.09], [9.167, -0.743, 23.561], [0.412, 2.02, 21.801], [3.914, 5.795, 23.186], [7.61, 2.67, 18.006], [5.71, 8.092, 19.967], [5.664, 6.945, 23.613], [7.457, 6.74, 19.528], [5.66, -0.745, 23.546], [2.076, 9.233, 18.209], [7.422, -0.712, 21.603], [2.165, 3.133, 22.082], [1.929, 8.739, 16.129], [2.13, 8.086, 19.944], [9.161, 2.8, 20.05], [5.693, 4.196, 18.209], [7.364, 7.994, 17.924], [9.159, 3.131, 22.084], [7.4, 4.542, 21.603], [0.395, 6.694, 19.558], [3.882, 1.513, 19.514], [5.584, 1.534, 16.289], [5.657, 3.135, 22.086], [2.166, 1.698, 23.61], [9.177, 5.616, 19.892], [2.164, 6.948, 23.611], [0.315, 8.041, 18.086], [2.24, 0.322, 19.662], [5.531, 0.328, 19.65], [7.418, 7.266, 21.801], [9.085, 8.134, 19.938], [5.659, 4.503, 23.564], [0.489, 0.048, 17.962], [3.902, -0.714, 21.598], [2.13, 5.614, 19.66], [5.665, 8.377, 22.082], [5.657, 1.696, 23.61], [3.902, 5.37, 17.966], [3.915, 7.262, 21.793], [3.417, 1.065, 15.185], [3.909, 0.546, 23.179], [2.144, 4.146, 18.142], [3.911, 2.01, 21.785], [5.707, 5.645, 19.644], [7.413, 5.795, 23.187], [0.417, 7.266, 21.791], [0.418, 4.543, 21.598], [7.407, 2.016, 21.791], [0.479, 1.386, 19.568], [0.417, 5.799, 23.181], [2.166, 8.384, 22.084], [3.918, 4.539, 21.602], [5.687, 9.256, 18.284], [9.18, 0.368, 19.64], [0.567, -0.572, 14.134], [7.41, 0.549, 23.182], [9.169, 6.946, 23.613], [5.737, 2.842, 19.919], [0.31, 5.268, 17.953], [2.166, 2.856, 19.91], [8.154, 5.713, 15.406], [0.36, 2.745, 18.055], [5.246, 9.418, 16.129], [6.679, 9.548, 10.144], [4.084, 6.924, 15.649], [8.738, 2.702, 15.092], [7.615, 1.275, 16.34], [7.598, 5.244, 17.981], [0.83, 2.576, 13.28], [2.568, 3.493, 12.741], [0.844, 1.536, 15.69], [3.954, 2.854, 18.02], [6.336, 6.905, 14.1], [8.957, 9.644, 14.166], [1.819, 7.514, 13.878], [4.246, 3.097, 15.615], [5.705, 4.454, 16.186]]}, "run_times": ["melt and quench of 2 cells with the learned potential PET-MAD, 64 runs (162 atoms): 2,210 to 11,181 s each on 4 vCPUs (AMD EPYC, Intel Xeon).", "r²SCAN relaxation, 127 runs (162 atoms): 112 to 1,257 s each on 16 vCPUs (AMD EPYC, Intel Xeon).", "HSE06 single point, 4 runs (162 atoms): 539 to 985 s each on 16 vCPUs (AMD EPYC, Intel Xeon)."]}